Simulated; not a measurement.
{"formula": "C4H8ClF2NO2", "space_group": "P2_1/c", "property": "electric field gradients and quadrupole couplings", "method": {"name": "r²SCAN+rVV10", "program": "dft", "known_error": "In our tests on 74 crystals, 83 quadrupole couplings of various elements lay typically 10% from the measured ones, and within 25% four times in five, though small ones can be far off."}, "notes": ["The gradients are for atoms at rest. Vzz is the tensor's principal value of largest size. A coupling is the size of eQVzz/h, for the isotope's tabulated quadrupole moment Q (Stone, IAEA, INDC(NDS)-0833, 2021). A site's number counts its element's sites in the structure's order.", "Our tests had no ²H, and no ¹⁴N in a molecule. Where water or a CH₃, NH₃ or NH₄ group turns, a measured coupling is an average, and can be far smaller.", "The remaining notes are on the crystal's structure and ground state.", "In a crystal of molecules, the gap in r²SCAN+rVV10 was typically 35 to 45% narrower than by G₀W₀ in our tests."], "caution": "Some of these results are doubtful; see the notes after them.", "structure": {"cell": {"a": 4.658, "b": 15.775, "c": 8.844, "beta": 96.97}, "sites": [["C", "4e", 0.062, 0.1404, 0.0571], ["C", "4e", 0.172, 0.1942, 0.9358], ["C", "4e", 0.2895, 0.0941, 0.1612], ["C", "4e", 0.3232, 0.1458, 0.8218], ["H", "4e", -0.0133, 0.2275, 0.875], ["H", "4e", 0.0126, -0.0019, 0.2238], ["H", "4e", 0.0459, 0.0779, 0.3465], ["H", "4e", 0.314, 0.0095, 0.3428], ["H", "4e", 0.317, 0.243, 0.9886], ["H", "4e", 0.4111, 0.0523, 0.0949], ["H", "4e", 0.4353, 0.1398, 0.2224], ["H", "4e", 0.4365, 0.664, 0.8368], ["O", "4e", 0.3104, 0.0691, 0.803], ["O", "4e", 0.4743, 0.1968, 0.7442], ["N", "4e", 0.1579, 0.0423, 0.2739], ["Cl", "4e", 0.268, 0.6134, 0.0045], ["F", "4e", 0.0939, 0.6911, 0.3561], ["F", "4e", 0.1387, 0.5827, 0.5098]], "relaxed_in": "r²SCAN+rVV10", "starting_structure": "a measured one from the Crystallography Open Database"}, "values": {"sites": {"C1": {"Vzz_1e21_V_per_m2": -5.42, "asymmetry": 0.66}, "C2": {"Vzz_1e21_V_per_m2": 1.14, "asymmetry": 0.88}, "C3": {"Vzz_1e21_V_per_m2": 3.74, "asymmetry": 0.43}, "C4": {"Vzz_1e21_V_per_m2": 3.84, "asymmetry": 0.72}, "H1": {"Vzz_1e21_V_per_m2": 2.62, "asymmetry": 0.05, "isotope": "2H", "quadrupole_coupling_size_MHz": 0.181, "highest_NQR_line_MHz": 0.138}, "H2": {"Vzz_1e21_V_per_m2": 2.69, "asymmetry": 0.03, "isotope": "2H", "quadrupole_coupling_size_MHz": 0.186, "highest_NQR_line_MHz": 0.14}, "H3": {"Vzz_1e21_V_per_m2": 2.6, "asymmetry": 0.03, "isotope": "2H", "quadrupole_coupling_size_MHz": 0.18, "highest_NQR_line_MHz": 0.136}, "H4": {"Vzz_1e21_V_per_m2": 2.96, "asymmetry": 0.03, "isotope": "2H", "quadrupole_coupling_size_MHz": 0.205, "highest_NQR_line_MHz": 0.155}, "H5": {"Vzz_1e21_V_per_m2": 2.68, "asymmetry": 0.05, "isotope": "2H", "quadrupole_coupling_size_MHz": 0.185, "highest_NQR_line_MHz": 0.141}, "H6": {"Vzz_1e21_V_per_m2": 2.7, "asymmetry": 0.07, "isotope": "2H", "quadrupole_coupling_size_MHz": 0.187, "highest_NQR_line_MHz": 0.144}, "H7": {"Vzz_1e21_V_per_m2": 2.59, "asymmetry": 0.06, "isotope": "2H", "quadrupole_coupling_size_MHz": 0.179, "highest_NQR_line_MHz": 0.137}, "H8": {"Vzz_1e21_V_per_m2": 2.48, "asymmetry": 0.11, "isotope": "2H", "quadrupole_coupling_size_MHz": 0.171, "highest_NQR_line_MHz": 0.133}, "O1": {"Vzz_1e21_V_per_m2": -14.4, "asymmetry": 0.19, "isotope": "17O", "quadrupole_coupling_size_MHz": 8.91, "highest_NQR_line_MHz": 2.65}, "O2": {"Vzz_1e21_V_per_m2": 12.4, "asymmetry": 0.19, "isotope": "17O", "quadrupole_coupling_size_MHz": 7.68, "highest_NQR_line_MHz": 2.29}, "N": {"Vzz_1e21_V_per_m2": 2.58, "asymmetry": 0.14, "isotope": "14N", "quadrupole_coupling_size_MHz": 1.28, "highest_NQR_line_MHz": 1.0}, "Cl": {"Vzz_1e21_V_per_m2": 5.01, "asymmetry": 0.09, "Vzz_axis": "towards a neighbouring H", "isotope": "35Cl", "quadrupole_coupling_size_MHz": 9.9, "highest_NQR_line_MHz": 4.96}, "F1": {"Vzz_1e21_V_per_m2": 27.4, "asymmetry": 0.1}, "F2": {"Vzz_1e21_V_per_m2": 26.9, "asymmetry": 0.07}}}, "ground_state": {"method": "r²SCAN+rVV10", "program": "dft", "energy_above_hull_meV_per_atom": 147, "magnetic_order": "none"}, "notes_on_the_results": {"notes": ["Among the atoms of Cl, Vzz lies along 2 different directions.", "By Löwdin's projections, Cl's p orbital along the axis of Vzz holds 1.81 electrons, and the two across it 1.94 each on average. These counts move charge from anions to cations, so they compare only between sites with like neighbours, and to about 0.03 electron. In our tests an imbalance of under 0.2 electron followed the gradient poorly.", "Where the asymmetry is near 1, Vzz's sign and axis say little.", "The remaining notes are on the crystal's structure and ground state.", "Its volume ends 5% smaller than in the measured structure from which it began. The calculation leaves out thermal and zero-point expansion."]}, "run_times": {"this_property": ["r²SCAN+rVV10 single point with electric field gradients (72 atoms, 64 k-points): 33 s on 16 vCPUs (Intel Xeon).", "r²SCAN+rVV10 single point (72 atoms, 64 k-points): 52 s on 16 vCPUs (Intel Xeon).", "Together these used 23 vCPU-minutes."]}}